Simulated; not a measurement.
{"title": "Selective deposition: a molecule's loss from a full layer of SiMe₃(OMe) [methoxytrimethylsilane] on amorphous HfO₂ with 6.7 OH per nm², by H₂O [water]", "notation": "A star marks what is bound to the surface. Where an atom or a bond is called the face's, it may be the layer's.", "scope": "Only a few sorts of loss were searched, and “the by-product” is whatever leaves the layer. No other isomer of what leaves was searched.", "series": [{"series": "Selective deposition: a molecule's loss from a layer of SiMe₃(OMe) [methoxytrimethylsilane] on each surface, by H₂O [water]", "what_changes": "the surface"}, {"series": "Selective deposition: a molecule's loss from a layer of each inhibitor on amorphous HfO₂ with 6.7 OH per nm², by H₂O [water]", "what_changes": "the inhibitor"}, {"series": "Selective deposition: a molecule's loss from a layer of SiMe₃(OMe) [methoxytrimethylsilane] on amorphous HfO₂ with 6.7 OH per nm², by each co-reactant", "what_changes": "the co-reactant"}], "method": {"slab": "The slab was cut from a glass that the learned potential PET-MAD-S 1.6 quenched from the melt, and that r²SCAN+rVV10 relaxed to zero stress. Its lower part is held, and carries three split water molecules. That potential placed the water, and annealed the slab, and r²SCAN+rVV10 then chose among several forms. It carries a layer of SiC₃H₉ from SiMe₃(OMe), held by Si–O bonds, in place of some of the face's H (SiMe₃(OMe) + H* → SiC₃H₉* + CH₄O), with 3 in the cell, or 2.5 per nm². Learned potentials proposed that packing, and it's full by our own criterion. For each sort of loss up to three molecules were tried, from the half that the potential finds better held (or the nearest pairs, for a disulfide), and the easiest is given. A weaker one may go sooner, and the last ones later. For this record DFT relaxed all but the 49 held atoms of the slab's 141 (Hf₂₈Si₃C₉H₃₈O₆₃), in a periodic cell of 11.05 by 10.82 Å at 92° (1.19 nm²) that is 32.5 Å high.", "dft": "Plane-wave PAW DFT, with a cutoff of 540 eV (around which the plane waves fade out), the Γ point alone, Gaussian smearing of 0.01 eV and a dipole correction. Each gas is one molecule in a box, at the same cutoff. Structures were converged on r²SCAN+rVV10's own forces, to 0.03 eV/Å unless a doubt says otherwise, by our optimiser, in which a learned potential only chooses the next point. Each energy is then a single point with a search for lower electronic states, magnetic ones included. The values in HSE06-D3(BJ), optB88-vdW, rev-vdW-DF2 and ωB97M-V are such single points on r²SCAN+rVV10's structures, and not those methods' own minima or saddles.", "search_for_poses": "The bound state is the lowest unreacted one that the searches for reactions met, so only places near the reacting sites were tried.", "search_for_reactions": "The sorts of reaction were chosen by rule, from the molecule's groups and the face's sites. Each was searched with the potential PET-MAD (PET-MAD-S 1.6, learned from r²SCAN without spin), with D3(BJ) added, from many docked starts at a few sites of each kind, by climbing from half-made bonds and by driving them. DFT followed the likeliest paths of the likeliest sorts, going by their tops and by how firmly their products are held. A product is its own path's, and a lower one may lie at another site. A saddle has a negative curvature in DFT, and was followed down on both sides. No barrier was searched for between the gas, the bound state and a path's own start. A lower path, or another reaction altogether, may exist.", "warnings": "The optimiser's points go through the program's interface for dynamics, which can warn of a trajectory's energy whenever the search jumps to an unrelated structure. A real change of electronic state at a given structure shows against its single point, and is then listed as a doubt.", "states": "All of these are r²SCAN+rVV10's, unless a key names another method. An atom's number is its place in the cell, and a bonded neighbour is any atom within about 1.3 times the sum of the covalent radii, which at a saddle can be a mere contact. Energies count from the surface before the step, with any arriving gas far away. An imaginary wavenumber is from DFT's curvature along a direction that the optimiser's model gave, so its size is a lower limit. A slab's gap and edges are those of the whole thin slab at its k-points, surface states and underside included, so they aren't the material's own. Where a molecule has no bound empty level, its LUMO is a state of its box. The dipole is the whole cell's, and is positive where its positive end is on top. Lists of vibrations hold the other atoms still, and so can give a smaller imaginary one. Positions are those of the molecule and the atoms that hold it, with the vacuum along +z."}, "known_errors": ["This method's transition states missed our check against measurements: r²SCAN+rVV10 put 18 of 19, mostly of small molecules on silicon and metals, lower against the gas than experiments do, and was off by 0.38 eV on average (76% of their mean size, or 3.7 decades in a rate at 250 °C), and rev-vdW-DF2 by 0.30 eV (59%). A second check judged r²SCAN+rVV10's mean errors by pass marks that we fixed beforehand. Its measurements are mostly of small molecules, and its desorptions mostly of weakly bound ones, near 200 K. The 55 free-energy barriers to desorption from metals were 22% off, mostly too high, which passes, but is no better than guessing one value for all (rev-vdW-DF2 was 30% off, mostly too low, and misses). Without Au and Ag r²SCAN+rVV10's error is 32%, which would miss. The 31 on bare oxides and graphite were 18% off, which passes (rev-vdW-DF2 was 29% off, and misses). The 20 prefactors of desorption were 1.5 decades off, mostly too high, which only just passes, but is no better than guessing one value for all. The 16 free-energy barriers to a first reaction on metals were 26% off, mostly too low, which misses (rev-vdW-DF2 was 26% off, mostly too low, and misses). The 14 free-energy barriers to a layer's decomposition on metals were 51% off, mostly too high, which misses, and is no better than guessing one value for all (rev-vdW-DF2 was 50% off, and misses). The worst was four times too high, in a perfect layer that left its fragments no free site, and 3 more layers gave no value. The 10 chances that a precursor reacts at a collision were 4.2 decades off, too high in 8, which misses, and is no better than guessing one value for all (rev-vdW-DF2 was 4.0 decades off, too high in 8, and misses). About half of those references are our estimates from the dose that saturates a face, whereas the calculation is for its best site. The 12 chances that H₂ or CH₄ reacts at a collision with a metal were 1.6 decades off, too high in 12, which passes (rev-vdW-DF2 was 1.0 decades off, too high in 10, and passes). The 43 full layers' densities were 27% off, which misses. On metals the outcome was right for 42 of 43 molecules that react on heating, and 18 of 27 that leave whole, which misses. Another 5 of its slowest cases hadn't ended. No rate was checked for a precursor of Mo, Ru or Hf, on a native oxide, or for any precursor on a layer.", "Outside the rates, energies are electronic ones, extrapolated to no smearing, with no zero-point, thermal or entropy terms and no spin–orbit coupling. They hold for this slab and coverage, and the slab's size wasn't varied for this case.", "The layer is one small, perfect patch, and its neighbours' rearranging adds noise to every energy. A molecule beside a gap, a step or an earlier loss may go much sooner. One that has made further bonds to the face or to its neighbours, which this layer leaves out, may go much later.", "These are calculated steps on ideal slabs, and no forecast of whether or where a film grows, even where the methods agree. A rule that we built on such steps called 22 of 50 published cases of selective deposition rightly (44%), where always saying “no selectivity” gets 25."], "doubts": ["This is one patch of 1.2 nm² of one glass, whose sites differ from each other and from other patches'."], "binding": {"value": {"quantity": "adsorption energy, which is negative where it binds. With its sign turned it's the barrier to desorption, if none lies in the way of adsorption", "eV": {"r²SCAN+rVV10": -1.02, "HSE06-D3(BJ)": -0.88, "optB88-vdW": -0.95, "rev-vdW-DF2": -0.85, "ωB97M-V": -1.02}, "agreement": "The slab's 5 methods with dispersion agree on the sign, and span 0.17 eV, or 17% of r²SCAN+rVV10's value."}, "held_by": "1 bond between its O and the face's Hf and 2 hydrogen bonds between its H and the face's O", "shortest_distances_Å": {"its O to the face's Hf": 2.38, "its H to the face's O": 1.83}, "states": {"the surface alone": {"bonded_neighbours_Å": {"O68": "Hf84 2.03, Hf48 2.11, Hf64 2.17", "Hf71": "O99 1.98, O80 2.05, O56 2.06, O70 2.15, O61 2.20, O67 2.20"}, "bader_charges_e": {"O68": -1.35, "Hf71": 2.71}, "gap_eV": {"r²SCAN+rVV10": 4.38, "HSE06-D3(BJ)": 5.4}, "band_edges_from_the_vacuum_eV": {"r²SCAN+rVV10": {"highest_filled": -5.55, "lowest_empty": -1.18}, "HSE06-D3(BJ)": {"highest_filled": -6.24, "lowest_empty": -0.84}}, "dipole_e_Å": 0.6}, "the free molecule": {"bonded_neighbours_Å": {"O142": "H143 0.96, H144 0.96", "H144": "O142 0.96"}, "bader_charges_e": {"O142": -1.13, "H144": 0.57}, "homo_lumo_gap_eV": {"r²SCAN+rVV10": 7.22, "HSE06-D3(BJ)": 7.97}}, "the bound molecule": {"bonded_neighbours_Å": {"O68": "Hf84 2.07, Hf48 2.13, Hf64 2.23", "Hf71": "O99 1.97, O80 2.08, O56 2.13, O70 2.16, O67 2.23, O61 2.25, O142 2.38", "O142": "H143 0.97, H144 0.98, Hf71 2.38", "H144": "O142 0.98"}, "bader_charges_e": {"O68": -1.38, "Hf71": 2.75, "O142": -1.24, "H144": 0.64, "sum over the atoms from the gas": -0.01}, "gap_eV": {"r²SCAN+rVV10": 4.38, "HSE06-D3(BJ)": 5.42}, "dipole_e_Å": 0.59}}, "vibrations": {"method": "r²SCAN+rVV10, harmonic, with imaginary wavenumbers written as negative", "moving_atoms": "H2O2", "zero_point_energy_less_the_reactants_eV": 0.11, "wavenumbers_per_cm": [3711, 3370, 1640, 739, 624, 565, 457, 401, 354, 279, 214, 182]}, "positions_Å": "Hf48 3.39 7.98 12.18; O56 6.77 6.86 13.45; O61 8.27 4.71 14.84; Hf64 2.24 10.10 14.76; O67 7.94 8.77 14.90; O68 3.06 8.09 14.28; O70 5.81 5.29 15.90; Hf71 7.41 6.69 15.48; O80 9.48 6.86 15.57; Hf84 1.87 6.82 15.39; O99 7.39 6.87 17.45; O142 5.44 7.99 15.74; H143 5.52 8.91 16.04; H144 4.69 7.97 15.10"}, "reactions": [{"sort": "the group's replacement by the co-reactant", "equation": "C₃H₉OSi* + H₂O → C₃H₁₀OSi + OH*", "reacting_bonds": {"where_the_path's_search_began": "at a Hf atom bonded to six O, for the first molecule that was tried", "bonds_to_form": ["H143–O102", "O142–Hf55"], "bonds_to_break": ["O142–H143"], "bonds_free_to_break_or_stay": ["O102–Hf55"]}, "outcome": "One saddle was found on the path.", "values": [{"quantity": "barrier, from the bound molecule to the highest saddle", "eV": {"r²SCAN+rVV10": 1.08, "HSE06-D3(BJ)": 1.08, "optB88-vdW": 1.07, "rev-vdW-DF2": 0.99, "ωB97M-V": 1.17}, "agreement": "The slab's 5 methods with dispersion span 0.18 eV, or 17% of r²SCAN+rVV10's value."}, {"quantity": "energy of the highest saddle, from the reactants apart", "eV": {"r²SCAN+rVV10": 0.07, "HSE06-D3(BJ)": 0.2, "optB88-vdW": 0.12, "rev-vdW-DF2": 0.14, "ωB97M-V": 0.15}, "agreement": "The slab's 5 methods with dispersion agree on the sign, and span 0.13 eV, about a value near zero."}, {"quantity": "reaction energy with all the products on the surface, from the reactants apart", "eV": {"r²SCAN+rVV10": -0.19, "HSE06-D3(BJ)": -0.12, "optB88-vdW": -0.14, "rev-vdW-DF2": -0.17, "ωB97M-V": -0.11}, "agreement": "The slab's 5 methods with dispersion agree on the sign, and span 0.08 eV, or 42% of r²SCAN+rVV10's value."}, {"quantity": "reaction energy with the by-product in the gas, from the reactants apart", "eV": {"r²SCAN+rVV10": 0.47, "HSE06-D3(BJ)": 0.62, "optB88-vdW": 0.59, "rev-vdW-DF2": 0.45, "ωB97M-V": 0.55}, "agreement": "The slab's 5 methods with dispersion agree on the sign, and span 0.17 eV, or 36% of r²SCAN+rVV10's value."}, {"quantity": "desorption energy of the by-product, which includes the surface's relaxation afterwards, with no barrier searched for", "eV": {"r²SCAN+rVV10": 0.65, "HSE06-D3(BJ)": 0.74, "optB88-vdW": 0.74, "rev-vdW-DF2": 0.61, "ωB97M-V": 0.66}, "agreement": "The slab's 5 methods with dispersion agree on the sign, and span 0.13 eV, or 20% of r²SCAN+rVV10's value."}], "states": [{"state": "the path's start", "is": "a minimum", "energy_eV": -0.62, "lengths_Å": {"H143–O102": 2.34, "O142–Hf55": 2.22, "O142–H143": 0.96, "O102–Hf55": 2.03}}, {"state": "the saddle", "is": "a saddle", "energy_eV": 0.07, "lengths_Å": {"H143–O102": 1.13, "O142–Hf55": 2.08, "O142–H143": 1.27, "O102–Hf55": 2.43}, "angles_deg": {"O142–H143–O102": 148, "Hf55–O102–H143": 69, "H143–O142–Hf55": 82, "O102–Hf55–O142": 61}, "imaginary_wavenumber_per_cm": 250, "bonded_neighbours_Å": {"Hf55": "O81 2.05, O142 2.08, O70 2.13, O94 2.14, O72 2.17, O97 2.22, O102 2.43, H143 2.28", "O102": "H143 1.13, Si129 1.66, Hf55 2.43", "O142": "H144 0.99, Hf55 2.08", "H143": "O102 1.13, Hf55 2.28"}, "bader_charges_e": {"Hf55": 2.76, "O102": -1.53, "O142": -1.32, "H143": 0.64}, "gap_eV": {"r²SCAN+rVV10": 4.36, "HSE06-D3(BJ)": 5.35}, "dipole_e_Å": 0.61}, {"state": "the path's end", "is": "a minimum", "energy_eV": -0.19, "lengths_Å": {"H143–O102": 0.99, "O142–Hf55": 1.98, "O142–H143": 1.68, "O102–Hf55": 3.93}, "bonded_neighbours_Å": {"Hf55": "O142 1.98, O70 2.04, O81 2.07, O94 2.17, O72 2.17, O97 2.18", "O102": "H143 0.99, Si129 1.64", "O142": "H144 0.98, Hf55 1.98", "H143": "O102 0.99"}, "bader_charges_e": {"Hf55": 2.73, "O102": -1.51, "O142": -1.3, "H143": 0.65}, "gap_eV": {"r²SCAN+rVV10": 4.34, "HSE06-D3(BJ)": 5.42}, "dipole_e_Å": 0.31}, {"state": "the surface after the step", "is": "a minimum", "lengths_Å": {"O142–Hf55": 1.95}, "bonded_neighbours_Å": {"Hf55": "O142 1.95, O70 2.04, O81 2.09, O94 2.17, O72 2.18, O97 2.19", "O142": "H144 0.98, Hf55 1.95"}, "bader_charges_e": {"Hf55": 2.72, "O142": -1.28}, "gap_eV": {"r²SCAN+rVV10": 4.33, "HSE06-D3(BJ)": 5.36}, "band_edges_from_the_vacuum_eV": {"r²SCAN+rVV10": {"highest_filled": -5.63, "lowest_empty": -1.3}, "HSE06-D3(BJ)": {"highest_filled": -6.33, "lowest_empty": -0.97}}, "dipole_e_Å": 0.53}, {"state": "the leaving gas", "is": "a molecule of SiC₃H₁₀O", "lengths_Å": {"H143–O102": 0.96}, "bonded_neighbours_Å": {"O102": "H143 0.96, Si129 1.66", "H143": "O102 0.96"}, "bader_charges_e": {"O102": -1.43, "H143": 0.58}, "homo_lumo_gap_eV": {"r²SCAN+rVV10": 6.58, "HSE06-D3(BJ)": 6.97}}], "vibrations_at_its_top": {"method": "r²SCAN+rVV10, harmonic, with imaginary wavenumbers written as negative", "moving_atoms": "C3H12O3Si", "zero_point_energy_less_the_reactants_eV": 0.01, "wavenumbers_per_cm": [3869, 3139, 3126, 3100, 3098, 3097, 3094, 3082, 3022, 3015, 3008, 1738, 1468, 1460, 1454, 1447, 1444, 1440, 1276, 1271, 1266, 1265, 1025, 1008, 923, 850, 849, 820, 761, 753, 748, 682, 675, 661, 653, 619, 595, 512, 381, 361, 328, 281, 267, 225, 214, 198, 181, 174, 157, 149, 134, 127, 103, 79, 67, 41, -227]}, "positions_Å": {"the saddle": "Hf55 4.09 4.95 17.12; O102 3.61 5.16 19.49; Si129 3.20 5.93 20.91; C130 4.80 6.36 21.77; H131 4.62 6.92 22.69; H132 5.45 6.97 21.13; H133 5.36 5.46 22.03; C134 2.26 7.51 20.57; H135 1.31 7.36 20.04; H136 2.02 8.01 21.52; H137 2.86 8.22 20.00; C138 2.21 4.82 22.04; H139 1.98 5.36 22.96; H140 2.78 3.93 22.30; H141 1.27 4.50 21.60; O142 5.63 5.46 18.43; H143 4.68 5.41 19.28; H144 6.31 6.13 18.18", "the surface after the step": "Hf55 4.19 4.88 16.91; O70 5.78 5.47 15.79; O72 5.11 2.96 17.40; O81 3.20 5.23 15.11; O94 2.89 6.59 17.22; O97 2.52 3.48 17.17; O142 5.07 5.59 18.50; H144 5.85 6.17 18.36"}}, {"sort": "the group's removal with the co-reactant", "equation": "C₃H₉Si* + H₂O → C₃H₁₀OSi + H*", "reacting_bonds": {"where_the_path's_search_began": "with its hydrogen going to an O atom bonded to one Hf and one Si, for the first molecule that was tried", "bonds_to_form": ["Si129–O142", "H143–O102"], "bonds_to_break": ["O142–H143", "Si129–O102"]}, "outcome": "One saddle was found on the path.", "values": [{"quantity": "barrier, from the bound molecule to the highest saddle", "eV": {"r²SCAN+rVV10": 2.12, "HSE06-D3(BJ)": 2.09, "optB88-vdW": 2.12, "rev-vdW-DF2": 2.03, "ωB97M-V": 2.18}, "agreement": "The slab's 5 methods with dispersion span 0.15 eV, or 7% of r²SCAN+rVV10's value."}, {"quantity": "energy of the highest saddle, from the reactants apart", "eV": {"r²SCAN+rVV10": 1.11, "HSE06-D3(BJ)": 1.21, "optB88-vdW": 1.17, "rev-vdW-DF2": 1.18, "ωB97M-V": 1.16}, "agreement": "The slab's 5 methods with dispersion agree on the sign, and span 0.10 eV, or 9% of r²SCAN+rVV10's value."}, {"quantity": "reaction energy with all the products on the surface, from the reactants apart", "eV": {"r²SCAN+rVV10": -0.28, "HSE06-D3(BJ)": -0.21, "optB88-vdW": -0.27, "rev-vdW-DF2": -0.21, "ωB97M-V": -0.22}, "agreement": "The slab's 5 methods with dispersion agree on the sign, and span 0.07 eV, or 25% of r²SCAN+rVV10's value."}, {"quantity": "reaction energy with the by-product in the gas, from the reactants apart", "eV": {"r²SCAN+rVV10": 0.43, "HSE06-D3(BJ)": 0.58, "optB88-vdW": 0.55, "rev-vdW-DF2": 0.41, "ωB97M-V": 0.51}, "agreement": "The slab's 5 methods with dispersion agree on the sign, and span 0.17 eV, or 40% of r²SCAN+rVV10's value."}, {"quantity": "desorption energy of the by-product, which includes the surface's relaxation afterwards, with no barrier searched for", "eV": {"r²SCAN+rVV10": 0.71, "HSE06-D3(BJ)": 0.79, "optB88-vdW": 0.82, "rev-vdW-DF2": 0.62, "ωB97M-V": 0.73}, "agreement": "The slab's 5 methods with dispersion agree on the sign, and span 0.20 eV, or 28% of r²SCAN+rVV10's value."}], "states": [{"state": "the saddle", "is": "a saddle", "energy_eV": 1.11, "lengths_Å": {"Si129–O142": 2.01, "H143–O102": 1.01, "O142–H143": 1.55, "Si129–O102": 1.82}, "angles_deg": {"H143–O142–Si129": 69, "O102–Si129–O142": 73, "O142–H143–O102": 124, "Si129–O102–H143": 88}, "imaginary_wavenumber_per_cm": 177, "bonded_neighbours_Å": {"O102": "H143 1.01, Si129 1.82, Hf55 2.15", "Si129": "O102 1.82, O142 2.01, C130 1.88, C138 1.88, C134 1.92", "O142": "H144 0.96, Si129 2.01", "H143": "O102 1.01"}, "bader_charges_e": {"O102": -1.43, "Si129": 3.04, "O142": -1.34, "H143": 0.63}, "gap_eV": {"r²SCAN+rVV10": 4.15, "HSE06-D3(BJ)": 5.18}, "dipole_e_Å": 0.16, "other_bonds_since_the_reactants": "O51–Hf55 formed"}, {"state": "the path's end", "is": "a minimum", "energy_eV": -0.28, "lengths_Å": {"Si129–O142": 1.68, "H143–O102": 0.97, "O142–H143": 1.88, "Si129–O102": 3.8}, "bonded_neighbours_Å": {"O102": "H143 0.97, Hf55 2.01", "Si129": "O142 1.68, C130 1.85, C134 1.86, C138 1.87", "O142": "H144 0.96, Si129 1.68", "H143": "O102 0.97"}, "bader_charges_e": {"O102": -1.28, "Si129": 3.04, "O142": -1.44, "H143": 0.6}, "gap_eV": {"r²SCAN+rVV10": 4.35, "HSE06-D3(BJ)": 5.27}, "dipole_e_Å": 0.72}, {"state": "the surface after the step", "is": "a minimum", "lengths_Å": {"H143–O102": 0.96}, "bonded_neighbours_Å": {"O102": "H143 0.96, Hf55 2.02", "H143": "O102 0.96"}, "bader_charges_e": {"O102": -1.26, "H143": 0.56}, "gap_eV": {"r²SCAN+rVV10": 4.35, "HSE06-D3(BJ)": 5.33}, "band_edges_from_the_vacuum_eV": {"r²SCAN+rVV10": {"highest_filled": -5.57, "lowest_empty": -1.22}, "HSE06-D3(BJ)": {"highest_filled": -6.26, "lowest_empty": -0.93}}, "dipole_e_Å": 0.57}]}], "rates": {"about": "Rates are by transition-state theory, from each named method's energies on r²SCAN+rVV10's structures, with a value for each temperature. The spread is the range of the methods' logarithms. rev-vdW-DF2 and optB88-vdW are close kin, so their agreement shows little. Gases are ideal, with their translation, rigid rotation, symmetry number and spin. Calculated vibrations are r²SCAN+rVV10's harmonic ones, of the whole molecule and of the surface's light atoms that it engages. A small imaginary one counts as real, and any under 50 cm⁻¹ is raised to that. Estimated vibrations come from a rule of ours, which turns a gas's rigid motions into soft vibrations and is fitted to calculated ones, so their prefactors are only typical ones. On 919 calculated states, most of them outside that fit, it misses the free energy's thermal part by 12% on average (about 13-fold in a rate at 280 °C), and by far more with bulky ligands, so it's shifted to match a like calculated state where there is one. Every site is taken to cover 0.2 nm², to match the calculated one, to ignore its neighbours and to trap each molecule that strikes it while it's empty. Desorption follows from that by detailed balance. “At once” marks a constant over kT/h, about 10¹³ s⁻¹, where this theory fails and no spread is given. A reaction's rate is how fast an unreacted site is converted for good, if that were its only reaction. A layer's group that leaves as a molecule counts as lost only once it's in the gas. The rate includes the wait for a molecule, so it can't exceed the collisions, and methods that all reach that limit may still differ on the barrier. Tunnelling, other conformers and a weakly bound molecule's free gliding are left out, so the spread isn't the whole error. These are single steps on an ideal face, and not rates of growth.", "celsius": [150, 250, 350, 450], "gas_pressure_Pa": 10, "log10_collisions_with_a_site_per_second": [4.8, 4.7, 4.7, 4.7], "the_whole_molecule": {"vibrations": "calculated", "entropy_of_adsorption_J_per_mol_K_at_250_C_and_1_bar": -153, "desorption": {"log10_prefactor_per_second_at_250_C": 16.5, "arrhenius_activation_energy_eV_at_250_C": {"r²SCAN+rVV10": 0.91, "rev-vdW-DF2": 0.75, "optB88-vdW": 0.84, "HSE06-D3(BJ)": 0.78, "ωB97M-V": 0.92}, "log10_rate_constant_per_second": {"r²SCAN+rVV10": [5.7, 7.8, 9.2, 10.2], "rev-vdW-DF2": [7.6, 9.3, 10.5, 11.3], "optB88-vdW": [6.5, 8.4, 9.7, 10.6], "HSE06-D3(BJ)": [7.3, 9.1, 10.2, 11.1], "ωB97M-V": [5.6, 7.7, 9.1, 10.1], "spread": [2.0, 1.6, 1.4, 1.2]}}, "log10_share_of_sites_taken_if_it_did_not_react": {"r²SCAN+rVV10": [-1.0, -3.0, -4.5, -5.5], "rev-vdW-DF2": [-2.8, -4.6, -5.8, -6.6], "optB88-vdW": [-1.7, -3.7, -5.0, -5.9], "HSE06-D3(BJ)": [-2.5, -4.3, -5.6, -6.4], "ωB97M-V": [-0.9, -3.0, -4.4, -5.4], "spread": [1.9, 1.6, 1.4, 1.2]}}, "reactions": [{"equation": "C₃H₉OSi* + H₂O → C₃H₁₀OSi + OH*", "vibrations": "calculated", "over_its_transition_state_from_the_bound_molecule": {"log10_prefactor_per_second_at_250_C": 12.4, "arrhenius_activation_energy_eV_at_250_C": {"r²SCAN+rVV10": 0.97, "rev-vdW-DF2": 0.88, "optB88-vdW": 0.96, "HSE06-D3(BJ)": 0.97, "ωB97M-V": 1.06}, "log10_rate_constant_per_second": {"r²SCAN+rVV10": [0.8, 3.0, 4.5, 5.6], "rev-vdW-DF2": [1.9, 3.9, 5.2, 6.2], "optB88-vdW": [1.0, 3.1, 4.6, 5.7], "HSE06-D3(BJ)": [0.8, 3.0, 4.5, 5.6], "ωB97M-V": [-0.2, 2.2, 3.8, 5.0], "spread": [2.1, 1.7, 1.4, 1.2]}}, "log10_reverse_rate_constant_per_second": {"r²SCAN+rVV10": [9.1, 9.5, 9.7, 9.9], "rev-vdW-DF2": [8.5, 9.0, 9.4, 9.6], "optB88-vdW": [9.0, 9.4, 9.7, 9.9], "HSE06-D3(BJ)": [8.2, 8.8, 9.2, 9.5], "ωB97M-V": [9.1, 9.5, 9.8, 10.0], "spread": [0.9, 0.7, 0.6, 0.5]}, "desorption_of_its_by_product": {"log10_prefactor_per_second_at_250_C": 17.1, "arrhenius_activation_energy_eV_at_250_C": {"r²SCAN+rVV10": 0.55, "rev-vdW-DF2": 0.51, "optB88-vdW": 0.64, "HSE06-D3(BJ)": 0.64, "ωB97M-V": 0.56}, "log10_rate_constant_per_second": {"r²SCAN+rVV10": [10.5, 11.8, 12.6, "at once"], "rev-vdW-DF2": [11.0, 12.2, 12.9, "at once"], "optB88-vdW": [9.5, 11.0, 12.0, 12.6], "HSE06-D3(BJ)": [9.5, 11.0, 11.9, 12.6], "ωB97M-V": [10.5, 11.7, 12.6, "at once"], "spread": [1.5, 1.2, 1.0, null]}}, "log10_chance_that_a_colliding_molecule_reacts_before_it_leaves": {"r²SCAN+rVV10": [-4.9, -4.8, -4.7, -4.6], "rev-vdW-DF2": [-5.7, -5.4, -5.2, -5.0], "optB88-vdW": [-5.6, -5.3, -5.1, -4.9], "HSE06-D3(BJ)": [-6.5, -6.1, -5.7, -5.5], "ωB97M-V": [-5.8, -5.5, -5.3, -5.1], "spread": [1.6, 1.3, 1.0, 0.9]}, "log10_rate_per_site_per_second_if_it_were_the_only_reaction": {"r²SCAN+rVV10": [-0.2, 0.0, 0.0, 0.1], "rev-vdW-DF2": [-0.9, -0.7, -0.5, -0.4], "optB88-vdW": [-0.8, -0.5, -0.4, -0.3], "HSE06-D3(BJ)": [-1.7, -1.3, -1.1, -0.8], "ωB97M-V": [-1.1, -0.8, -0.6, -0.5], "spread": [1.5, 1.3, 1.1, 0.9]}}, {"equation": "C₃H₉Si* + H₂O → C₃H₁₀OSi + H*", "vibrations": "calculated and estimated", "over_its_transition_state_from_the_bound_molecule": {"log10_prefactor_per_second_at_250_C": 12.4, "log10_rate_constant_per_second": {"r²SCAN+rVV10": [-12.2, -7.5, -4.3, -2.0], "rev-vdW-DF2": [-11.2, -6.7, -3.6, -1.4], "optB88-vdW": [-12.2, -7.5, -4.3, -2.0], "HSE06-D3(BJ)": [-11.8, -7.2, -4.1, -1.8], "ωB97M-V": [-13.0, -8.1, -4.8, -2.5], "spread": [1.8, 1.4, 1.2, 1.1]}}, "log10_rate_per_site_per_second_if_it_were_the_only_reaction": {"r²SCAN+rVV10": [-13.2, -10.6, -8.8, -7.5], "rev-vdW-DF2": [-14.0, -11.3, -9.4, -8.0], "optB88-vdW": [-13.9, -11.2, -9.3, -7.9], "HSE06-D3(BJ)": [-14.3, -11.5, -9.6, -8.2], "ωB97M-V": [-13.8, -11.1, -9.2, -7.9], "spread": [1.1, 0.9, 0.8, 0.7]}}]}, "run_times": ["r²SCAN+rVV10 relaxation, with the learned potential PET-MAD choosing the steps, 11 runs (129 to 144 atoms): 61 to 203 s each on 16 vCPUs (AMD EPYC, Intel Xeon).", "r²SCAN+rVV10 single point, with a search for lower electronic states, 17 runs (129 to 144 atoms): 116 to 336 s each on 16 vCPUs (AMD EPYC, Intel Xeon).", "r²SCAN+rVV10 relaxation of a molecule in the DFT code, with the learned potential PET-MAD choosing the steps, 3 runs (3 to 15 atoms): 14 to 35 s each on 8 vCPUs (AMD EPYC, Intel Xeon).", "r²SCAN+rVV10 single point of a molecule in the DFT code, with a search for lower electronic states, 3 runs (3 to 15 atoms): 15 to 48 s each on 8 vCPUs (AMD EPYC, Intel Xeon).", "search for the step's paths with the learned potential PET-MAD and D3(BJ), 2 runs (144 atoms): 2,825 to 4,010 s each on 32 vCPUs (AMD EPYC).", "r²SCAN+rVV10 search for saddles and their ends in the DFT code, with the learned potential PET-MAD choosing the steps, 2 runs (144 atoms): 1,033 to 1,694 s each on 16 vCPUs (AMD EPYC, Intel Xeon).", "anneals by molecular dynamics, and relaxations with a learned potential, and not DFT, 2 runs (129 atoms): 48 to 66 s each on one shared H100.", "rev-vdW-DF2 single point of a molecule in the DFT code, with a search for lower electronic states, 3 runs (3 to 15 atoms): 9 to 30 s each on 8 vCPUs (AMD EPYC).", "optB88-vdW single point of a molecule in the DFT code, with a search for lower electronic states, 3 runs (3 to 15 atoms): 16 to 31 s each on 8 vCPUs (AMD EPYC).", "HSE06-D3(BJ) single point of a molecule in the DFT code, with a search for lower electronic states, 3 runs (3 to 15 atoms): 10 to 39 s each on 8 vCPUs (AMD EPYC).", "ωB97M-V single point of a molecule in the DFT code, with a search for lower electronic states, 3 runs (3 to 15 atoms): 44 to 85 s each on 8 vCPUs (AMD EPYC).", "rev-vdW-DF2 single point, with a search for lower electronic states (141 atoms): 61 s on 16 vCPUs (AMD EPYC).", "optB88-vdW single point, with a search for lower electronic states (141 atoms): 58 s on 16 vCPUs (AMD EPYC).", "HSE06-D3(BJ) single point, with a search for lower electronic states (141 atoms): 20 s on one H200.", "ωB97M-V single point, with a search for lower electronic states (141 atoms): 43 s on one H200.", "rev-vdW-DF2 single points on 4 structures in the DFT code, with a search for lower electronic states, 2 runs (144 atoms): 547 to 574 s each on 16 vCPUs (Intel Xeon).", "optB88-vdW single points on 4 structures in the DFT code, with a search for lower electronic states, 2 runs (144 atoms): 303 to 414 s each on 16 vCPUs (AMD EPYC, Intel Xeon).", "HSE06-D3(BJ) single points on 4 structures in the DFT code, with a search for lower electronic states (144 atoms): 1,833 s on 16 vCPUs (AMD EPYC).", "ωB97M-V single points on 4 structures in the DFT code, with a search for lower electronic states (144 atoms): 7,735 s on 16 vCPUs (AMD EPYC).", "HSE06-D3(BJ) single points on 4 structures in the DFT code, with a search for lower electronic states (144 atoms): 87 s on one H100.", "ωB97M-V single points on 4 structures in the DFT code, with a search for lower electronic states (144 atoms): 193 s on one H100.", "r²SCAN+rVV10 force constants by finite differences in the DFT code, 9 runs (129 to 144 atoms): 175 to 2,260 s each on 16 vCPUs (AMD EPYC, Intel Xeon).", "r²SCAN+rVV10 force constants by finite differences in the DFT code, 2 runs (3 to 15 atoms): 57 to 439 s each on 8 vCPUs (AMD EPYC)."]}